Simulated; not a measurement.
{"property": "capture of carriers at a defect's level", "host": "α-quartz SiO₂", "formula": "SiO2", "space_group": "P3_221", "defect": "Ge on a site of Si next to Ge on a site of Si", "symbol": "Ge_Si–Ge_Si", "level": "(-1/-2)", "series": ["Capture at the levels of Ge_Si–Ge_Si in α-quartz SiO₂", "Capture at the (-1/-2) level of Ge_Si in α-quartz SiO₂, alone and with a neighbouring defect"], "method": "Every value is calculated by DFT, and not measured, in our plane-wave PAW DFT code. Each is under its method's name: the screened hybrid HSE06; DD-r²SCAN, which is r²SCAN with a share of 1/ε∞ = 0.417 of unscreened exact exchange; the middle-range hybrid HISS; or plain r²SCAN, whose gap is too narrow. The cell has 144 sites, on r²SCAN's lattice, with one mean-value k-point and smooth cutoffs centred on 510 eV (HSE06 and HISS) and 540 eV (DD-r²SCAN and r²SCAN). Each charge's start came from a search of many sites, shapes and spins in r²SCAN and HSE06, on an earlier build. HSE06 relaxed those starts. To find two states that a downhill path joins, one charge's structure is then given the other charge and relaxed. Each method relaxed both states at those spins, and followed each along the line through the minima, with closed shells kept unpolarised. Lower electronic states were searched for at both minima's structures, and not at the other points. The points take a looser SCF tolerance than the default, which moved a test's energy by under 0.2 meV. Where the carrier leaves its orbital on the defect, the difference of the two curves is extended as a straight line. Levels have Kumagai and Oba's correction (Phys. Rev. B 89, 195205), and count from that method's own band edges. The ions beyond the cell are added, as a second vibration that a point charge displaces, to the relaxation energies, Huang–Rhys factors, light, barriers and cross-sections. Cross-sections follow Alkauskas, Yan and Van de Walle (Phys. Rev. B 90, 075202), on each method's anharmonic curves. All take HSE06's electron–phonon coupling with the bands within 26 meV of the edge, uncorrected for the cell's charge, and a point charge's Sommerfeld factor at HSE06's harmonic mean mass. That analysis is by our own code. There is no spin–orbit coupling, dispersion term, vibrational entropy or narrowing of the gap by vibrations.", "lab_check": {"result": "This kind missed most of the marks that were set before it was compared with measurements. Only its levels passed. The figures are HSE06's, mostly for Si, Ge and GaN, and no gate oxide or silicon nitride was checked.", "levels": "Passed in HSE06 and DD-r²SCAN, and missed in the other two. 55 of 57 were found, and missed by 0.13 eV on average (10% of the gap), and by up to 0.67. DD-r²SCAN's missed by 0.13, HISS's by 0.18 and r²SCAN's by 0.28. Differences within a host missed by 0.14 eV, which is 90% of their mean size, though those over 0.2 eV had the right sign in 93% of pairs. The only three in oxides (Ga₂O₃ and ZnO) were all about 0.4 eV too shallow (34 to 71% of their depth). HSE06's gaps of GaN and AlN are 8% too narrow, and the other hybrids' 5 to 16% too wide. Oxides' gaps may be further off.", "relaxation_energies": "Missed. 20 were too large by 0.17 eV on average (53% of the measured mean), as an offset and not a factor, and the other hybrids' were larger still. In GaN about 0.07 eV of that comes from how the measured ones are defined. Changes within a host were good to 28%, and those over 0.1 eV had the right sign in 96% of pairs. Ten phonon energies were 37% too low, largely as they leave out the ions beyond the cell.", "light": "Missed. All 16 energies were too low, by 0.45 eV on average (17%; DD-r²SCAN's missed by 12% and HISS's by 11%) and by up to 1.3 in ZnO, though changes over 0.2 eV within a host all had the right sign. Ten widths in GaN were within 11% on average, but their order was unreliable.", "cross_sections": "Missed badly. 30 of 44 got a value. The 16 that release under three times their relaxation energy were off by a median factor of 10, and by up to 10⁵. The other 14 were off by a median factor of about 6,000, and by up to 10¹⁰ or more, nearly all too low, as were all 7 at attractive centres.", "barriers": "Missed. The cross-sections' own had a value for only 11, which missed by 0.02 eV on average, or as much as their size. Of the 16 classical barriers on the curves, 8 were under 0.1 eV, and the rest were 0.12 to 2.3 eV. So a high barrier or a small cross-section here doesn't show that the real capture is slow."}, "known_error": "A random sample, of 69 levels of 25 defects, was repeated in HSE06 in a cell about twice as large, at one k-point. In gaps over 2 eV the levels moved by 0.3% of the gap on average, the relaxation energies by 1.5% of their mean and the barriers by 5% of theirs. In narrower gaps those were 1.3%, 7% and 27%, the last mostly in a few cases. Cross-sections typically moved under twofold, but at worst by over 10⁵ (in Ge). By the later, fuller set of those repeats, about one in nine distances between the minima, and one in seven Huang–Rhys factors, moved by 10% or more. Searching 26 crossings in all coordinates changed their barriers by about 20% of their mean, and lowered 5 by over 0.1 eV. In a small cell, VASP's HSE06 repeated 172 sums of the two relaxation energies to 0.3% of their mean in the wider gaps, and to 0.5% in the narrower. In one more it ended in another electronic state, and was 55% higher. A barrier that rests on an extended curve is rough. Searching 61 defects again, with three times the random moves, found a lower state at 7 of their 183 stable charges (4%).", "definitions": "Q is the mass-weighted distance along the straight line from the higher charge's minimum (x = 0) to the lower's (x = 1). A charge's relaxation energy is its energy at the other's structure above its own minimum. Its phonon energy is from the cell's curvature along Q about that minimum, and its Huang–Rhys factor counts the phonons in its relaxation. A barrier on the curves is the least classical energy at which the two states meet, with the carrier at its band's edge. Tunnelling or a crossing off the line can make a real activation energy far lower, and a repulsive centre's field adds to it. Marcus's is (released − λ)²/4λ, for the mean relaxation energy λ, where the two are within twofold. A capture is inverted if it releases more than the final charge's relaxation energy. Light's energies are vertical ones, between the level and that band's edge. They're given where they lie in the gap and both charges keep the carrier on the defect, and don't show that it glows. A width is at half height, for a Gaussian. It takes one vibration along the line for all those in the cell, and so is narrower than they would give wherever soft and stiff ones both take part. A cross-section is for direct capture by many phonons alone, into one final structure, and is the coefficient over √(3kT/m), with the density-of-states mass. It leaves out capture through excited or hydrogen-like states, other vibrations, Auger capture and light, so a real one can be far larger. The carrier is taken to be in its band, though many oxides trap holes by themselves. A host's atom between the sites, with an empty site beside it, has sometimes just swung aside by about 1 Å, with its bonds whole. A small v is a vacancy.", "notes_with_values_in_HSE06_unless_they_name_another_method": ["Some of these results are doubtful; see the notes after them."], "band_gap_eV": {"HSE06": 7.82, "DD-r²SCAN": 10.58, "HISS": 8.97, "r²SCAN": 6.61}, "level_above_valence_band_eV": {"HSE06": 5.82, "DD-r²SCAN": 7.78, "HISS": 6.6, "r²SCAN": 4.97}, "distance_between_the_minima_u½Å": {"HSE06": 7.77, "DD-r²SCAN": 8.38, "HISS": 8.26, "r²SCAN": 7.54}, "longest_move_of_an_atom_Å": {"HSE06": 0.96, "DD-r²SCAN": 1.06, "HISS": 1.03, "r²SCAN": 0.94}, "part_of_each_relaxation_energy_from_ions_beyond_the_cell_eV": 0.33, "states": [{"charge": -1, "net_spin_μB": 1, "structure_in_HSE06": "One Ge lies on a 4-fold site of Si, with 4 O at 1.79 to 1.92 Å. One Ge lies on a 4-fold site of Si, with 4 O at 1.72 to 1.75 Å. Those two atoms are 2.88 Å apart.", "relaxation_energy_eV": {"HSE06": 2.95, "DD-r²SCAN": 3.42, "HISS": 3.26, "r²SCAN": 2.74}, "phonon_energy_meV": {"HSE06": 25, "DD-r²SCAN": 27, "HISS": 26, "r²SCAN": 25}, "Huang_Rhys_factor": {"HSE06": 110.0, "DD-r²SCAN": 120.0, "HISS": 110.0, "r²SCAN": 99.0}}, {"charge": -2, "net_spin_μB": 0, "structure_in_HSE06": "One O lies between the sites, with 1 Si at 1.75 Å and 1 Ge at 1.82 Å. One Ge lies on a 4-fold site of Si, with 3 O at 1.77 to 1.79 Å and 1 Ge at 2.44 Å. One Ge lies 0.60 Å from a 4-fold site of Si, with 4 O at 1.79 to 1.91 Å and 1 Ge at 2.44 Å. A 2-fold site of O is empty, 1.51 Å from the O, 1.39 Å from the Ge and 1.12 Å from the Ge.", "relaxation_energy_eV": {"HSE06": 2.53, "DD-r²SCAN": 2.77, "HISS": 2.82, "r²SCAN": 2.33}, "phonon_energy_meV": {"HSE06": 49, "DD-r²SCAN": 51, "HISS": 50, "r²SCAN": 48}, "Huang_Rhys_factor": {"HSE06": 48.0, "DD-r²SCAN": 51.0, "HISS": 52.0, "r²SCAN": 44.0}}], "electron_capture": {"reaction": "Ge_Si–Ge_Si(-1) + e⁻ → Ge_Si–Ge_Si(-2)", "centre": "repulsive", "energy_released_eV": {"HSE06": 2.0, "DD-r²SCAN": 2.8, "HISS": 2.38, "r²SCAN": 1.64}, "barrier_on_the_curves_eV": {"HSE06": 0.09, "DD-r²SCAN": 0.0, "HISS": 0.06}, "Marcus's_barrier_eV": {"HSE06": 0.05, "DD-r²SCAN": 0.01, "HISS": 0.04, "r²SCAN": 0.08}, "absorbed_light_that_frees_the_carrier_eV": {"HSE06": 4.95, "DD-r²SCAN": 6.23, "HISS": 5.64, "r²SCAN": 4.38}, "doubts_on_the_cross_section": "With the coupling at Ge_Si–Ge_Si(-1) instead, HSE06 gives 7.5e-20 cm². A point charge overstates the repulsion of so heavy or weakly screened a carrier.", "direct_multiphonon_cross_section_at_300_K_cm²": {"HSE06": 1.3e-18, "DD-r²SCAN": 1.8e-17, "HISS": 3.9e-18, "r²SCAN": 1e-19}, "its_range_among_the_hybrids_in_decades": 1.1, "in_HSE06": {"coupling_eV_per_u½Å": 0.068, "coupling_taken_at": "Ge_Si–Ge_Si(-2)", "Sommerfeld_factor_at_300_K": 3.5e-05, "coefficient_at_300_K_cm³_per_s": 2.2e-11, "cross_section_cm²": {"150 K": 2.8e-20, "450 K": 8.2e-18}, "its_activation_energy_near_300_K_eV": 0.13}}, "hole_capture": {"reaction": "Ge_Si–Ge_Si(-2) + h⁺ → Ge_Si–Ge_Si(-1)", "centre": "attractive", "energy_released_eV": {"HSE06": 5.82, "DD-r²SCAN": 7.78, "HISS": 6.6, "r²SCAN": 4.97}, "barrier_rests_on_an_extended_curve_in": "DD-r²SCAN", "barrier_on_the_curves_eV": {"HSE06": "not found, as too few points count", "DD-r²SCAN": "over 2.5", "HISS": "not found, as too few points count", "r²SCAN": "not found, as too few points count"}, "Marcus's_barrier_eV": {"HSE06": 0.87, "DD-r²SCAN": 1.77, "HISS": 1.04, "r²SCAN": 0.58}, "emitted_light_eV": {"HSE06": 2.87, "DD-r²SCAN": 4.36, "HISS": 3.33, "r²SCAN": 2.23}, "its_width_at_0_K_eV": {"HSE06": 0.58, "DD-r²SCAN": 0.59, "HISS": 0.59, "r²SCAN": 0.55}, "absorbed_light_that_frees_the_carrier_eV": {"DD-r²SCAN": 10.55}, "doubts_on_the_cross_section": "An attractive centre often captures much faster through its hydrogen-like states.", "direct_multiphonon_cross_section_at_300_K_cm²": {"DD-r²SCAN": "under 1e-24"}, "in_HSE06": {"coupling_eV_per_u½Å": 0.016, "coupling_taken_at": "Ge_Si–Ge_Si(-1)", "Sommerfeld_factor_at_300_K": 130.0}}, "agreement_between_methods": {"the_level_lies": {"in the gap's upper half": "HSE06, DD-r²SCAN, HISS and r²SCAN"}, "the_electron's_capture_is": {"not inverted": "HSE06, HISS and r²SCAN", "inverted": "DD-r²SCAN"}, "the_hole's_capture_is": {"inverted": "HSE06, DD-r²SCAN, HISS and r²SCAN"}, "range_of_λ_among_the_hybrids_as_percent_of_its_mean": 12}, "atoms_in_HSE06": {"orbital_that_takes_the_carrier": "By Löwdin's projections at x = 0.44 and one k-point, which can make like atoms differ, it has 36% on Ge1 (mostly s), 28% on O1 (mostly p), 10% on O7 (mostly p) and 8% on Ge2 (mostly p), and 1% on the half of the atoms that is furthest from the defect.", "bonds_and_near_distances_that_change_most_Å_from_-1_to_-2": ["Si1–O1 3.059 → 1.747", "O1–Ge1 1.921 → 2.517", "Ge1–Ge2 2.877 → 2.438", "Si1–O8 1.622 → 1.793", "O3–Ge2 1.754 → 1.905", "O1–Ge2 1.721 → 1.822"], "columns": "atom | place at x = 0, in Å from the defect's middle | move to x = 1, in Å | moments at x = 0 and 1, in μB | Bader charges likewise", "nearest_atoms": ["Ge1 | -0.31 1.11 0.86 | -0.06 -0.16 -0.06 | 0.39 0.00 | 2.01 1.78", "Ge2 | 0.31 -1.11 -0.86 | -0.30 0.32 0.01 | 0.05 0.00 | 2.56 2.26", "O1 | -1.00 -0.05 -0.51 | -0.48 0.21 -0.81 | 0.24 0.00 | -1.24 -1.48", "O2 | -0.46 -2.56 -1.43 | -0.14 0.16 0.06 | 0.00 0.00 | -1.52 -1.54", "O3 | 1.40 -1.69 0.38 | -0.12 0.05 -0.10 | 0.02 0.00 | -1.52 -1.55", "O4 | 1.38 -0.55 -2.14 | -0.17 0.11 0.00 | 0.01 0.00 | -1.51 -1.52", "O5 | -1.04 2.65 0.33 | 0.02 -0.12 0.00 | 0.03 0.00 | -1.53 -1.51", "O6 | -1.45 0.62 2.18 | -0.04 -0.10 -0.04 | 0.02 0.00 | -1.54 -1.53", "O7 | 1.02 1.84 1.92 | 0.02 -0.27 -0.21 | 0.15 0.00 | -1.50 -1.53", "Si1 | -2.97 0.90 -2.64 | 0.29 -0.20 0.18 | 0.00 0.00 | 3.35 3.35", "O8 | -3.98 1.44 -3.79 | 0.12 -0.12 0.13 | 0.00 0.00 | -1.68 -1.65"]}, "curves_in_HSE06": {"columns": "x | Q in u½Å | the cell's energy in eV above its own minimum, of Ge_Si–Ge_Si(-1) | of Ge_Si–Ge_Si(-2). Brackets mark a point that the curve leaves out, as one charge's electrons are changing their state there or before it, and a dash one that wasn't obtained.", "points": ["-0.69 | -5.37 | 2.594 | (5.436)", "-0.51 | -3.99 | 1.404 | 4.225", "-0.35 | -2.68 | 0.615 | 3.346", "-0.18 | -1.41 | 0.163 | 2.713", "0.00 | 0.00 | 0.000 | 2.198", "0.11 | 0.86 | 0.054 | 1.947", "0.22 | 1.73 | 0.202 | 1.716", "0.33 | 2.59 | 0.426 | 1.487", "0.44 | 3.45 | 0.705 | 1.245", "0.56 | 4.32 | 1.020 | 0.977", "0.67 | 5.18 | 1.359 | 0.686", "0.78 | 6.05 | 1.719 | 0.387", "0.89 | 6.91 | 2.119 | 0.125", "1.00 | 7.77 | 2.622 | 0.000", "1.13 | 8.75 | (3.474) | 0.300", "1.17 | 9.11 | (3.913) | 0.632", "1.24 | 9.61 | – | 1.461", "1.29 | 10.05 | – | 2.678"]}, "host_crystal": {"primitive_cell_Å": ["4.9192 0.0000 0.0000", "-2.4596 4.2602 0.0000", "0.0000 0.0000 5.4160"], "supercell_matrix": [[-2, 1, 0], [-2, -3, 0], [2, 1, 2]], "nearest_image_Å": 13, "means_over_directions_in_r²SCAN": {"optical_permittivity": 2.4, "static_permittivity": 4.5, "mean_longitudinal_optical_phonon_meV": 124}, "masses_of_one_band_and_valley_in_HSE06": {"electron": {"density_of_states": 0.49, "harmonic_mean": 0.49}, "hole": {"density_of_states": 4.2, "harmonic_mean": 3.0}}}, "notes_on_the_results": {"notes_with_values_in_HSE06_unless_they_name_another_method": ["Ge_Si–Ge_Si(-1) is never the lowest charge (a negative U), by at least 0.61 eV: 0 and -2 are equal at 6.43 eV from the valence band's edge.", "The search for starts, in HSE06 or r²SCAN, met a state well under its own lowest Ge_Si–Ge_Si(-2), at this charge or another, in which the host had rearranged further or another defect had formed. That state wasn't taken as a start.", "When the search's Ge_Si–Ge_Si(-2), which is 1.17 eV above the lowest, was given a hole, it relaxed to a state 0.19 eV above the lowest Ge_Si–Ge_Si(-1).", "In HSE06, DD-r²SCAN, HISS and r²SCAN an atom moves by over 0.6 Å, so one straight vibration describes the change only roughly.", "A level that involves a strongly relaxed state can depend on the cell. "]}, "run_times": ["HSE06 relaxation and search for lower electronic states in our DFT code, 4 runs (144 atoms): 19 to 44 s each on one H100.", "HSE06 in our DFT code: both charges' relaxations, the points of both curves, and the searches for lower electronic states (144 atoms): 141 s on one H100.", "HSE06 relaxation of the perfect supercell, and band edges in the primitive cell, in our DFT code (144 atoms): 15 s on one H200.", "HSE06 electron–phonon couplings with the band edges in our DFT code (144 atoms): 112 s on one H100.", "DD-r²SCAN in our DFT code: both charges' relaxations, the points of both curves, and the searches for lower electronic states (144 atoms): 277 s on one H100.", "DD-r²SCAN relaxation of the perfect supercell, and band edges in the primitive cell, in our DFT code (144 atoms): 14 s on one H200.", "HISS in our DFT code: both charges' relaxations, the points of both curves, and the searches for lower electronic states (144 atoms): 205 s on one H100.", "HISS relaxation of the perfect supercell, and band edges in the primitive cell, in our DFT code (144 atoms): 24 s on one H200.", "r²SCAN in our DFT code: both charges' relaxations, the points of both curves, and the searches for lower electronic states (144 atoms): 696 s on 32 vCPUs (AMD EPYC 9755).", "r²SCAN relaxation of the perfect supercell, and band edges in the primitive cell, in our DFT code (144 atoms): 10 s on 32 vCPUs (AMD EPYC)."]}